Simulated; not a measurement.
{"formula": "K2ZnGeS4", "space_group": "I-4", "property": "refractive index and optical absorption", "method": {"name": "r²SCAN+rVV10 by independent particles, moved to HSE06's gap, without excitons, local fields, phonons or spin–orbit coupling", "program": "dft", "known_error": "In our tests on 54 crystals with direct gaps over 1.2 eV, it missed the refractive index measured below the gap by 3% on average, while Abbe numbers were about a quarter too high, and absorption near the edge was often only half the measured."}, "notes": ["The onsets share the error of HSE06's gap. In our tests on 150 semiconductors to which it gave 1 to 4 eV, HSE06 missed the measured gap by 0.3 eV on average, and was up to about 1 eV too narrow in ionic ones.", "The remaining notes are on the crystal's structure and ground state.", "The gap in r²SCAN+rVV10 is typically 20 to 30% too narrow, by our tests."], "values": {"refractive_index_at_long_wavelengths": 2.12, "electronic_permittivity": 4.51, "refractive_index_at_589_nm": 2.21, "refractive_index_at_589_nm_by_polarisation": {"across c": 2.26, "along c": 2.12}, "birefringence_at_long_wavelengths": 0.128, "birefringence_at_589_nm": 0.137, "abbe_number": 17, "onset_of_direct_absorption_at_1_per_μm_eV": 3.71, "onset_above_band_gap_eV": 0.08, "onset_of_direct_absorption_at_10_per_μm_eV": 4.24, "direct_absorption_at_589_nm_per_μm": 0, "efficiency_of_an_ideal_solar_cell_0.5_μm_thick_by_direct_absorption_percent": 0.5}, "structure": {"cell": {"a": 6.957, "c": 8.105}, "sites": [["K", "2a", 0, 0, 0], ["K", "2c", 0, 0.5, 0.25], ["Zn", "2b", 0, 0, 0.5], ["Ge", "2d", 0, 0.5, 0.75], ["S", "8g", 0.1519, 0.2677, 0.6134]], "relaxed_in": "r²SCAN+rVV10", "starting_structure": "a calculated one, made by putting other elements into a structure from the Materials Project or the Crystallography Open Database and relaxing it with the learned potential PET-OMat"}, "ground_state": {"method": "r²SCAN+rVV10", "program": "dft", "energy_above_hull_meV_per_atom": 23, "magnetic_order": "none"}, "notes_on_the_results": {"notes": ["Every transition is moved up by 0.65 eV, which makes the least direct gap 3.63 eV, as in HSE06. That is also its band gap.", "The transition across r²SCAN+rVV10's least direct gap, at Γ, is allowed: its Kane energy 2|p|²/m is 2.01 eV, as a mean over polarisations (0.00 across c and 6.0 along c).", "Some polarisation reaches 1 per μm at 3.64 eV, and at 4.11 eV all of them do, a spread of 0.47 eV. By axis, it is first reached at 4.11 eV across c and 3.64 eV along c.", "Up to 11 eV, the mean ε₂, smoothed by 0.1 eV, has 5 peaks, of which the lowest in energy and the most prominent are 3.9 at 4.3 eV, 4.8 at 4.8 eV, 7.6 at 6.4 eV and 7.0 at 7.2 eV.", "The remaining notes are on the crystal's structure and ground state.", "The crystal's relaxation began in space group C2 with 8 atoms in the primitive cell, and ended within 0.03 Å of the higher symmetry of space group I-4."]}, "run_times": {"this_property": ["HSE06 single point with band energies (8 atoms, 60 k-points, bands at 5 k-points): 16 s on 16 vCPUs (Intel Xeon 6975P-C).", "r²SCAN+rVV10 single point with independent-particle optics (8 atoms, 100 k-points, 71 bands, k·p interpolation between the k-points): 62 s on 4 vCPUs (Intel Xeon).", "r²SCAN+rVV10 single point with independent-particle optics (8 atoms, 100 k-points, 1 k-point for the optics, 17 empty bands): 40 s on 4 vCPUs (Intel Xeon).", "Together these used 11 vCPU-minutes."]}}